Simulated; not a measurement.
{"formula": "V2Pd8In", "space_group": "C2/m", "property": "Bader charges", "method": {"name": "r²SCAN, with Bader's analysis of the density", "program": "our DFT code", "known_error": "In our tests on over 100 crystals, our DFT code's and VASP's mean charges of an element differed by 0.01 e in the median, and by about 0.3 e at most, in perchlorates, where our DFT code's match a calculation with all the electrons."}, "notes": ["Sites are numbered by element in the order of the structure's list, and are given only where an element's atoms differ by 0.05 e or more.", "A Bader charge is not an oxidation state: in a salt it's usually smaller, and in an alloy it also counts how the atoms share the space.", "Our own script averages the atoms' charges, and gives any maximum of the density on a bond between two like atoms of a non-metal or metalloid to those atoms.", "Electrons between the atoms, as in an electride, count as an atom's unless the density has a maximum there.", "The remaining notes are on the crystal's structure and ground state.", "A non-collinear magnetic order, of which none was calculated, may be lower.", "r²SCAN can give a metal moments that are too large, or that the real one lacks, and can choose the wrong order."], "structure": {"cell": {"a": 14.089, "b": 3.947, "c": 6.202, "beta": 105.06}, "sites": [["V", "4i", 0.2749, 0, 0.3534], ["Pd", "4i", 0.0988, 0, 0.4645], ["Pd", "4i", 0.1826, 0, 0.9172], ["Pd", "4i", 0.3537, 0, 0.7965], ["Pd", "4i", 0.4535, 0, 0.2734], ["In", "2a", 0, 0, 0]], "relaxed_in": "r²SCAN", "starting_structure": "a calculated one from the Alexandria database"}, "values": {"mean_charges_e": {"V": 1.2, "Pd": -0.4, "In": 0.8}, "charges_of_unlike_sites_e": {"Pd1": -0.44, "Pd2": -0.38, "Pd3": -0.47, "Pd4": -0.3}, "mean_basin_volumes_Å3": {"V": 10.3, "Pd": 16.4, "In": 14.7}}, "ground_state": {"method": "r²SCAN", "program": "our DFT code", "energy_above_hull_meV_per_atom": 46, "magnetic_order": "antiferromagnetic"}, "run_times": {"this_property": ["Our DFT code, r²SCAN single point with Bader charges (22 atoms, 320 k-points, spin-polarised): 4.3 min on 16 vCPUs (AMD EPYC)."]}}